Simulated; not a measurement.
{"formula": "GaAlCrF6", "space_group": "C2", "property": "electronic permittivity and Born charges", "method": {"name": "HSE06 perturbation theory, with the ions held, on the structure from r²SCAN+U (U = 1 eV on Cr), in its magnetic order", "program": "dft", "known_error": "In our tests of HSE06 on 15 magnetic insulators, beside four in which it gave no value or didn't finish, the electronic permittivity was typically 6% from the measured one, and no crystal's mean error was much over 10%, except in two compounds of Eu, whose values were 20 and 51% too high."}, "notes": ["The indices and the reflectance, at normal incidence, hold well below the gap and above the vibrations, and the polarisability is by Clausius and Mossotti's relation. A single permittivity is a mean over directions, and the single index and the reflectance follow from the mean electronic permittivity. The principal indices are listed lowest first, and the birefringence is their spread.", "Tensors have x along a and y in the plane of a and b, and a Born tensor is that of the atom at its site's listed position, with a row for each direction of the field. An element's sites are numbered in the structure's order.", "The structure's stability wasn't tested in HSE06.", "The remaining notes are on the crystal's structure and ground state.", "In our tests on five chlorides and bromides, the gap in r²SCAN with a U was up to 1.5 eV too narrow. We have tested no fluoride, whose gap may be several eV too narrow.", "r²SCAN+U can choose the wrong magnetic order, or give one to a crystal that really has none."], "caution": "The crystal's structure or ground state is in some doubt; see the notes after the results.", "values": {"electronic_permittivity": 2.3, "refractive_index": 1.52, "principal_refractive_indices": [1.509, 1.52, 1.521], "birefringence": 0.013, "reflectance_below_the_gap": 0.042, "electronic_polarisability_Å3_per_formula_unit": 9.73, "electronic_permittivity_tensor": [[2.29, 0, -0.02], [0, 2.31, 0], [-0.02, 0, 2.3]], "born_charges_e": [{"site": "Ga", "mean": 1.65, "tensor": [[1.28, 0, -0.17], [0, 1.58, 0], [-0.17, 0, 2.09]]}, {"site": "Al", "mean": 2.99, "tensor": [[3.07, 0, -0.05], [0, 3.2, 0], [0.09, 0, 2.71]]}, {"site": "Cr", "mean": 2.19, "tensor": [[2.34, 0, 0.14], [0, 2.45, 0], [0.05, 0, 1.77]]}, {"site": "F1", "mean": -1.1, "tensor": [[-1.01, -0.05, -0.37], [-0.01, -1.28, 0.01], [-0.39, 0.08, -1.01]]}, {"site": "F2", "mean": -1.21, "tensor": [[-1.05, -0.07, 0.26], [-0.06, -1.26, 0.61], [0.24, 0.62, -1.31]]}, {"site": "F3", "mean": -1.11, "tensor": [[-1.29, -0.16, 0.15], [-0.14, -1.07, -0.31], [0.16, -0.29, -0.96]]}]}, "structure": {"cell": {"a": 5.582, "b": 8.828, "c": 5.471, "beta": 90.83}, "sites": [["Ga", "2a", 0, 0, 0], ["Al", "2b", 0, 0.3118, 0.5], ["Cr", "2b", 0, 0.6501, 0.5], ["F", "4c", 0.1147, 0.4693, 0.6887], ["F", "4c", 0.1252, 0.176, 0.7085], ["F", "4c", 0.215, 0.8043, 0.6592]], "relaxed_in": "r²SCAN+U (U = 1 eV on Cr)", "starting_structure": "a calculated one from the Alexandria database"}, "ground_state": {"method": "r²SCAN+U", "program": "dft", "energy_above_hull_meV_per_atom": 162, "magnetic_order": "ferromagnetic", "kind_of_order_is_decided_in_this_method": false}, "notes_on_the_results": {"notes": ["The remaining notes are on the crystal's structure and ground state.", "The magnetic order is undecided, since the lowest states are too close to rank with confidence.", "The gap depends on the order: in r²SCAN+U and on the same k-points, another state, with opposed spins and no net moment, has a gap that is 0.07 eV wider."]}, "run_times": {"this_property": ["HSE06 single point (9 atoms, 32 k-points, spin-polarised): 52 s on 16 vCPUs (Intel Xeon).", "HSE06 DFPT permittivity and Born charges with their ground state (9 atoms, 32 k-points, further k-points of its own for the field's response, spin-polarised): 2.4 min on 16 vCPUs (Intel Xeon).", "Together these used 52 vCPU-minutes."]}}